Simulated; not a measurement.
{"formula": "Zr2TiIr3", "space_group": "Immm", "property": "relaxed structure and formation energy", "method": {"name": "r²SCAN", "program": "dft", "known_error": "On alloys and other crystals with few anions or none in our tests, it missed measured formation enthalpies by 0.05 eV per atom and volumes by 1.5% on average. Its competing phases and elements may have used any of our builds. Put on one zero, their energies agreed within 0.13 meV per atom in nine of ten, but about one magnetic run in fifty ended in another state."}, "notes": ["A learned potential took the relaxation's first steps, and DFT finished it. No distortion of lower symmetry was looked for, except any that an order of spins or orbitals brings, so the crystal may be unstable against one.", "The values with spin–orbit coupling rest on a further run, with no atom moved. All the others leave it out.", "The hull is built from a list of measured and predicted phases of these elements, in the same method. Most of those were relaxed by a learned potential and then loosely by DFT, which in a few left the potential's cell as it was.", "In our tests the cohesive energies of 22 transition metals missed by 0.4 eV per atom on average, and a compound carries its elements' errors in proportion.", "The states at the Fermi level are averaged over about 0.1 eV.", "A label such as Ir1 counts that element's sites, in the structure's order.", "The formation energy is relative to ω-Zr (lower in r²SCAN than its usual form), ω-Ti (lower in r²SCAN than its usual form) and fcc Ir.", "Our list of phases has no other structure of this formula, so none was compared."], "values": {"formation_energy_eV_per_atom": -0.999, "energy_above_hull_meV_per_atom": 0, "cohesive_energy_eV_per_atom": 7.24, "band_gap_eV": 0.0, "states_at_fermi_level_per_eV_per_atom": 0.31, "unenhanced_sommerfeld_coefficient_mJ_per_K2_per_mol_of_atoms": 0.74, "density_g_per_cm3": 13.01, "volume_Å3_per_atom": 17.17, "magnetic_order": "none", "formation_energy_with_spin_orbit_eV_per_atom": -0.99, "band_gap_with_spin_orbit_eV": 0.0, "states_at_fermi_level_with_spin_orbit_per_eV_per_atom": 0.33, "dimensions_of_bonding": 3, "is_polar": false, "nearest_neighbours_Å": {"Ti–Ir": 2.6, "Zr–Ir": 2.75}, "neighbours": {"Zr": "7 Ir (4 at 2.75, 1 at 2.79 and 2 at 3.02 Å), 6 Zr (2 at 3.15 and 4 at 3.54 Å) and 2 Ti at 3.38 Å", "Ti": "8 Ir (4 at 2.60 and 4 at 2.71 Å), 2 Ti at 3.15 Å and 4 Zr at 3.38 Å", "Ir1": "4 Ti at 2.71 Å, 6 Ir (4 at 3.01 and 2 at 3.15 Å) and 4 Zr at 3.02 Å", "Ir2": "2 Ti at 2.60 Å, 5 Zr (4 at 2.75 and 1 at 2.79 Å) and 4 Ir (2 at 3.01 and 2 at 3.15 Å)"}, "lowest_mixture_of_other_formulas": [{"formula": "ZrTiIr2", "space_group": "Cmcm", "share_of_atoms": 0.667, "formation_energy_eV_per_atom": -0.999, "structure_is_by_analogy": true}, {"formula": "ZrIr", "space_group": "Cmcm", "share_of_atoms": 0.333, "formation_energy_eV_per_atom": -0.972, "structure_is_from": "the Materials Project"}], "energy_above_that_mixture_meV_per_atom": -9}, "structure": {"cell": {"a": 3.154, "b": 4.398, "c": 14.852}, "sites": [["Zr", "4i", 0, 0, 0.3267], ["Ti", "2b", 0, 0.5, 0.5], ["Ir", "2d", 0.5, 0, 0.5], ["Ir", "4i", 0, 0, 0.1388]], "relaxed_in": "r²SCAN", "before_relaxation": {"source": "a guess, made by putting other elements into another crystal's structure, and relaxing or resizing it with learned potentials", "space_group": "Immm", "cell": {"a": 3.151, "b": 4.468, "c": 14.725}, "sites": [["Zr", "4i", 0, 0, 0.3261], ["Ti", "2b", 0, 0.5, 0.5], ["Ir", "2d", 0.5, 0, 0.5], ["Ir", "4i", 0, 0, 0.1387]]}}, "notes_on_the_results": {"notes": ["The relaxed crystal is itself among the listed phases, one built by analogy with a form of HfZr₂Ir₃.", "No lower state came from starting with parallel or opposed spins."]}, "run_times": {"relaxation_and_ground_state": ["The learned potential PET-MAD, first guess at the structure, which DFT may not use (6 atoms): 12 s on 4 vCPUs (AMD EPYC).", "r²SCAN single point, 9 runs: from 8 s (6 atoms, 336 k-points, light settings) to 26 s (12 atoms, 168 k-points, spin-polarised, light settings) on 4 vCPUs (AMD EPYC), summing to 1.9 min.", "r²SCAN single point, 3 runs (12 atoms, spin-polarised, light settings): from 15 s to 19 s (both of those: 240 k-points) on 16 vCPUs (AMD EPYC), summing to 49 s.", "r²SCAN relaxation (6 atoms, 400 k-points, 6 steps): 20 s on 4 vCPUs (AMD EPYC).", "r²SCAN single point with band energies (6 atoms, 405 k-points, bands at 370 k-points): 9 s on 16 vCPUs (AMD EPYC).", "r²SCAN single point with density of states (6 atoms, 200 k-points, 1,600-point k-mesh for the density of states): 16 s on 4 vCPUs (AMD EPYC).", "r²SCAN+SOC single point with density of states (6 atoms, 200 k-points, 1,600-point k-mesh for the density of states): 17 s on 16 vCPUs (AMD EPYC).", "Together these used 31 vCPU-minutes."]}}